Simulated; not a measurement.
{"formula": "LiTlSrF6", "space_group": "P312", "property": "Bader charges", "method": {"name": "r²SCAN, with Bader's analysis of the density", "program": "our DFT code", "known_error": "In our tests on over 100 crystals, our DFT code's and VASP's mean charges of an element differed by 0.01 e in the median, and by about 0.3 e at most, in perchlorates, where our DFT code's match a calculation with all the electrons."}, "notes": ["A Bader charge is not an oxidation state: in a salt it's usually smaller, and in an alloy it also counts how the atoms share the space.", "Our own script averages the atoms' charges, and gives any maximum of the density on a bond between two like atoms of a non-metal or metalloid to those atoms.", "The values leave out spin–orbit coupling.", "The remaining notes are on the crystal's structure and ground state.", "The gap of a halide in r²SCAN is typically 25 to 35% too narrow, by our tests."], "values": {"mean_charges_e": {"Li": 0.92, "Tl": 1.93, "Sr": 1.75, "F": -0.77}, "mean_basin_volumes_Å3": {"Li": 3.0, "Tl": 15.0, "Sr": 17.8, "F": 16.6}}, "structure": {"cell": {"a": 5.441, "c": 5.299}, "sites": [["Li", "1a", 0, 0, 0], ["Tl", "1c", "1/3", "2/3", 0], ["Sr", "1f", "2/3", "1/3", 0.5], ["F", "6l", 0.0145, 0.3168, 0.7798]], "relaxed_in": "r²SCAN", "starting_structure": "a calculated one from the Alexandria database"}, "ground_state": {"method": "r²SCAN", "program": "our DFT code", "energy_above_hull_meV_per_atom": 60, "magnetic_order": "none"}, "run_times": {"this_property": ["Our DFT code, r²SCAN single point with Bader charges (9 atoms, 7×7×7 k-mesh): 17 s on 4 vCPUs (Intel Xeon)."]}}